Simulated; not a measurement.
{"formula": "Ba7Cl2F12", "space_group": "P-6", "property": "Seebeck coefficient against doping and temperature", "of": {"carriers": "holes"}, "method": {"name": "Boltzmann equation at a constant relaxation time, on r²SCAN's bands with spin–orbit coupling", "program": "The DFT code and BoltzTraP2 26.3.1", "known_error": "In our only tests with gaps over 1 eV in r²SCAN, on three oxides and TiCoSb, whose gaps reach 2.2 eV, it fell short of all 14 measured coefficients, typically by a third. Our checks add no k-points between the lines that a note describes, so a value can occasionally be off by several times what they show, above all where many bands cross near an edge, as in a supercell."}, "notes": ["Each mass is that of one parabolic band with as many holes and the same conductivity or Seebeck coefficient.", "While one sign of carrier conducts, the coefficient depends on how the relaxation time changes with energy, and not on its length. The second set of values has scattering in proportion to the density of states, which in doped crystals missed measurements by more, nearly always falling short, and sometimes had the wrong sign.", "Doping only moves the Fermi level in the static crystal's bands, which is crude at 10²¹ per cm³. Phonon drag and polarons are left out, and whether the crystal can be so doped or so heated isn't calculated.", "The remaining notes are on the crystal's structure and ground state.", "The gap of a halide in r²SCAN is typically 25 to 35% too narrow, by our tests."], "caution": "Some of these results are doubtful; see the notes after them.", "structure": {"cell": {"a": 10.638, "c": 4.166}, "sites": [["Ba", "1a", 0, 0, 0], ["Ba", "3j", 0.409, 0.1095, 0], ["Ba", "3k", 0.1128, 0.7112, 0.5], ["Cl", "1c", "1/3", "2/3", 0], ["Cl", "1f", "2/3", "1/3", 0.5], ["F", "3j", 0.1217, 0.2767, 0], ["F", "3j", 0.4314, 0.3688, 0], ["F", "3k", 0.0494, 0.4358, 0.5], ["F", "3k", 0.2159, 0.1179, 0.5]], "relaxed_in": "r²SCAN", "starting_structure": "a calculated one from the Materials Project"}, "values": {"net_doping_per_cm3": [1e+18, 1e+19, 1e+20, 1e+21], "seebeck_coefficient_microvolt_per_K": {"300 K": [684, 486, 287, 90], "600 K": [751, 553, 354, 159], "900 K": [796, 598, 400, 204]}, "seebeck_coefficient_with_scattering_by_density_of_states_microvolt_per_K": {"300 K": [669, 471, 271, 58], "600 K": [729, 530, 332, 134], "900 K": [778, 580, 382, 187]}, "seebeck_coefficient_by_axis_microvolt_per_K": {"a": {"300 K": [696, 498, 304, 132], "600 K": [776, 578, 380, 186], "900 K": [832, 634, 436, 243]}, "c": {"300 K": [684, 485, 286, 88], "600 K": [750, 551, 353, 157], "900 K": [794, 596, 397, 202]}}, "conductivity_over_relaxation_time_1e18_per_ohm_m_s": {"300 K": [0.0033, 0.033, 0.32, 2.3], "600 K": [0.0016, 0.016, 0.16, 1.3], "900 K": [0.001, 0.01, 0.1, 0.9]}, "conductivity_over_relaxation_time_by_axis_1e18_per_ohm_m_s": {"a": {"300 K": [0.00022, 0.0022, 0.021, 0.18], "600 K": [0.00013, 0.0013, 0.013, 0.11], "900 K": [9.4e-05, 0.00093, 0.0093, 0.085]}, "c": {"300 K": [0.0096, 0.095, 0.93, 6.6], "600 K": [0.0047, 0.047, 0.46, 3.7], "900 K": [0.0029, 0.029, 0.29, 2.5]}}, "fermi_level_below_the_valence_band_top_eV": {"300 K": [-0.16, -0.1, -0.04, 0.04], "600 K": [-0.38, -0.26, -0.14, -0.01], "900 K": [-0.61, -0.44, -0.26, -0.07]}, "conductivity_mass_in_electron_masses": {"300 K": [8.5, 8.5, 8.7, 12], "600 K": [17, 17, 18, 22], "900 K": [27, 27, 27, 31]}, "seebeck_mass_in_electron_masses": {"300 K": [4.4, 4.4, 4.3, 3.2], "600 K": [3.7, 3.7, 3.6, 3.3], "900 K": [3.5, 3.5, 3.5, 3.3]}, "highest_power_factor_over_relaxation_time_1e10_W_per_m_K2_s": {"300 K": 3.3, "600 K": 3.5, "900 K": 3.8}, "doping_at_that_power_factor_per_cm3": {"300 K": 3e+20, "600 K": 6e+20, "900 K": 1e+21}, "seebeck_coefficient_at_that_power_factor_microvolt_per_K": {"300 K": 194, "600 K": 197, "900 K": 204}, "gap_of_these_bands_eV": 6.67}, "ground_state": {"method": "r²SCAN", "program": "dft", "energy_above_hull_meV_per_atom": 2, "magnetic_order": "none"}, "notes_on_the_results": {"notes": ["The holes are so heavy that they may hop rather than move in bands, which the calculation assumes.", "The bands have a gap of 6.67 eV, against a gap of 6.71 eV without spin–orbit coupling.", "Within 0.3 eV of their top, the valence bands have maxima at Γ (one valley), at Γ (one valley, 0.06 eV lower), at K (one valley, in one spin–orbit branch, 0.17 eV lower), at Γ (one valley, in one spin–orbit branch, 0.17 eV lower) and further off at other points. Valleys with a barrier of under 15 meV between them count as one. Where the coupling parts the spins, a valley that is named for a point may lie beside it. Where two bands cross, the interpolation can make the crossing look like a valley.", "The sums count the calculated bands' states within 1.2 eV of the band edges, with BoltzTraP2's limit on the Fermi function's argument (fd._FD_XMAX) set to 60. For the second set, our script finds the mean squared velocity at each energy in bins of 0.005 meV, on up to eight randomly shifted k-meshes.", "BoltzTraP2 interpolated the bands from 269 k-points that symmetry leaves distinct, and misses further points near the edges by about 1 meV. The crystal's lattice planes lie up to 9.2 Å apart, so each k-point near a band edge was put on a line of 16 across the zone, at right angles to those planes. As a check, the sums were repeated with lines of half as many, with other random shifts. That changes the given tables of Seebeck coefficients and conductivities by 1% or less, with a coefficient's size taken as at least 86 μV/K and at most 500.", "The values without an axis are for grains of all orientations side by side. It can conduct under 5% as well in the plane of a and b as it does at best, so the coefficient there is of little use.", "The highest power factor is sought among the dopings of 10¹⁷ to 10²¹ per cm³ that give the coefficient the carriers' own sign, and leave the Fermi level within 0.5 eV of the gap. At 900 K it is still rising at one of those limits."]}, "run_times": {"this_property": ["r²SCAN+SOC single point with band energies, 3 runs (21 atoms, 54 k-points): from 32 s (bands at 12 k-points) to 66 s (bands at 20 k-points) on 16 vCPUs, summing to 2.5 min.", "r²SCAN+SOC single point with band energies (21 atoms, 54 k-points, bands at 220 k-points): 4.2 min on 16 vCPUs (Intel Xeon).", "BoltzTraP2, band interpolation and Boltzmann transport, 2 runs (21 atoms, 50 bands): 44 s (146 irreducible k-points) and 47 s (269 irreducible k-points) on 4 vCPUs (AMD EPYC).", "BoltzTraP2, band interpolation and search for valleys (21 atoms, 50 bands, 55 irreducible k-points): 2 s on 4 vCPUs (Intel Xeon).", "Together these used 1.9 vCPU-hours."]}}